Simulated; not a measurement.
{"formula": "BaGa2As2", "space_group": "P2_1/c", "property": "point defect", "of": {"defect": "Se on As's site", "site": ["As", "4e", 0.2881, 0.1106, 0.9695]}, "method": {"name": "HSE06 supercell at one k-point, with the atoms held where r²SCAN+rVV10 left them after a search in PBEsol, and corrected for its size", "program": "VASP 6.6.1, with our DFT code for the band gap and the permittivities, and pydefect 0.10.1 for the correction", "known_error": "Twenty donors' levels were 0.13 eV from measured ones on average, but the eight deeper than 0.1 eV were 0.3 off and the worst 1.2."}, "notes": ["Charges from +1 to −3 were calculated, in a supercell of 60 atoms whose images lie 9.9 Å apart. There, at one mean-value k-point, away from Γ, VASP relaxed 21 defect structures with PBEsol, and then, with r²SCAN+rVV10, the best at each charge that the defect held. A relaxation stops, often at its first step in the second functional, once it is predicted to gain under 4 meV more in the first or 8 meV in the second, and that gain is counted. One that runs out of steps may have up to 50 meV left. The size correction (after Kumagai and Oba) uses a static permittivity of 18 to 21 by axis. Of two sites it is on the one that is lowest at a charge of +1, by 0.05 eV in PBEsol. Its other charges were started only there, and on another site its levels may differ.", "VASP then ran HSE06 on six of the defect's structures and on the perfect cell, with the atoms held. Those are the states that were stable in r²SCAN or might become so, and the hybrid hasn't tested any other charge. The valence-band top is the perfect cell's highest level, moved by r²SCAN's step from its k-point to the true top, and the gap of 1.7 eV is HSE06's by our DFT code.", "Only the nearest neighbours are listed, so longer bonds may be left out.", "The remaining notes are on the crystal's structure and ground state.", "The gap in r²SCAN+rVV10 is typically 20 to 30% too narrow, by our tests."], "caution": "Some of these results are doubtful; see the notes after them.", "structure": {"cell": {"a": 7.475, "b": 9.888, "c": 7.627, "beta": 115.39}, "sites": [["Ba", "4e", 0.0867, 0.1009, 0.2808], ["Ga", "4e", 0.4378, 0.0137, 0.7593], ["Ga", "4e", 0.4446, 0.7101, 0.8691], ["As", "4e", 0.2351, 0.6805, 0.0488], ["As", "4e", 0.2881, 0.1106, 0.9695]], "relaxed_in": "r²SCAN+rVV10", "starting_structure": "a measured one from the Crystallography Open Database"}, "values": {"host_band_gap_eV": 1.73, "stable_charges": null, "transition_levels": [{"charges": "+1/-1", "above_valence_band_eV": null, "below_conduction_band_eV": null}]}, "ground_state": {"method": "r²SCAN+rVV10", "program": "our DFT code", "energy_above_hull_meV_per_atom": 0, "magnetic_order": "none"}, "notes_on_the_results": {"notes": ["As the Fermi level rises through the gap, the defect's charge seems to go from +1 to −1. (+1/−1) isn't settled: at a charge of 0, the study in r²SCAN, with self-interaction taken out, traps its electron, and the hybrid binds it less than that study does, and by under 0.6 eV if at all, on a structure from that study. Whatever that state's energy, the charges +1 and −1 cross 1.42 eV above the valence-band top and 0.31 eV below the conduction-band bottom, so the donor level is at least that deep. The charge of −1 may not be stable at all, since the state at a charge of 0 may lie lower.", "Counting from the valence-band top, the study from r²SCAN+rVV10's energies, in the same gap, has (+1/−1) at 1.34 eV.", "At a charge of +1, it has 3 Ga at 2.59 to 2.69 Å, where As had 3 Ga at 2.51 to 2.56 Å. At a charge of −1, it has 1 Ga at 2.42 Å, where As had 3 Ga at 2.51 to 2.56 Å (of which 2 Ga are now 3.26 to 3.33 Å away), and lies 1.0 Å off the site.", "These further numbers aren't settled. A state at a charge of 0 isn't counted, since a carrier is bound less than in r²SCAN with its self-interaction taken out. If it is counted, then by HSE06's own states, at +1, 0, −1, −2 and −3, the metastable (+1/0) lies 0.25 eV below the conduction-band bottom.", "The remaining notes are on the crystal's structure and ground state.", "Learned potentials relaxed some other structures of this formula and put them higher, and DFT didn't calculate them, so one may still be lower."]}, "run_times": {"this_property": ["Our DFT code, r²SCAN single point, 2 runs (20 atoms): 14 s (3×3×3 k-mesh) and 37 s (90 k-points) on 4 vCPUs.", "Our DFT code, r²SCAN single point with band energies, 4 runs (20 atoms): from 20 s (3×3×3 k-mesh, bands at 26 k-points) to 63 s (3×3×3 k-mesh, bands at 44 k-points) on 4 vCPUs, summing to 2.4 min.", "Our DFT code, r²SCAN single point with band energies, 2 runs (20 atoms, 3×3×3 k-mesh): 9 s (bands at 17 k-points) and 13 s (bands at 44 k-points) on 16 vCPUs (AMD EPYC).", "Our DFT code, HSE06 single point with band energies (20 atoms, 3×3×3 k-mesh, bands at 4 k-points): 3.0 min on 32 vCPUs (AMD EPYC).", "Our DFT code, r²SCAN DFPT Γ-point phonons, permittivity and Born charges with their ground state (20 atoms, 45 k-points, 144-point k-mesh for the density and further k-points of its own for the field's response): 14 s on one H100 GPU.", "pydefect, finite-size charge corrections, 37 runs: 2 to 4 s each on 4 vCPUs (AMD EPYC), summing to 1.8 min.", "Its runs, timed or not, include those on the perfect crystal, and the semilocal search for the defect's structures."]}}